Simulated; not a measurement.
{"material": "amorphous Ge₃₆Sb₂₆Se₃₈", "nominal_atomic_percent": {"Ge": 36.0, "Sb": 26.0, "Se": 38.0}, "how_its_cells_were_made": "A learned potential (a NEP) cooled 6 melts of about 100 atoms (starting temperature 1200 K) at 0.7 K/ps, under 0.3 GPa, and another, PET-MAD, annealed them. VASP, in r²SCAN+rVV10 without spin, then relaxed each glass's atoms and volume at 0 K. The melts were cooled under a load, which was chosen to bring six trial glasses near their measured densities. So fast a quench leaves more disorder than a real glass has, and the composition may really crystallise or unmix.", "cells": 6, "density": {"method": "The volume that VASP's r²SCAN+rVV10 gave after the learned potential's quench.", "known_error": "It was about 4% under the measured density in 32 chalcogenide glasses and films.", "g_per_cm3": 5.19}, "thermal_conductivity": {"method": "Calculated by the harmonic theory of Allen and Feldman, in r²SCAN+rVV10 without spin, by our plane-wave PAW DFT code. That relaxed each cell's atoms again at its volume, to 0.003 eV/Å, and found its force constants by perturbation theory, at 300 eV and Γ. They were interpolated to 4×4×4 wavevectors. The long-ranged forces of the Born charges are left out in every cell, and the levels there are smeared by 0.05 eV. A mode's diffusivity sums its couplings to the others by the heat flux, and we gave that sum's delta function a Gaussian's standard deviation of 0.39 to 0.4 meV, which is four spacings of the lower half of the modes. The modes have Bose–Einstein statistics, and the structure is frozen at every temperature. Anharmonicity, the long free paths of sound waves, any electrons' heat and a film's interfaces are left out.", "known_error": "It usually reads low, and it failed its check on changes. For about 35 chalcogenide glasses and films at room temperature, it gave a median of about 0.75 of the measured value, and 0.6 to 1.15 for eight in ten. Most bulk selenides read about 0.7, as did Ge₂Sb₂Te₅, the best-measured film, while one laboratory's films and two Te-rich glasses mostly read high. It followed the changes among bulk Ge–Ga–Se glasses, but among like tellurides it did worse than assuming none. Other temperatures are unchecked, and many such glasses soften or crystallise below 600 K.", "numerical_tests": "In tests on about ten chalcogenide cells, another k-point moved the value at 300 K by up to 4%, and the recommended 500 eV by about 1% at most. Leaving out the Born charges' forces lowered it by 2 to 6%. VASP's force constants, with our own sum, gave 7% more in one cell. Twice the atoms moved GeSe₂'s by −1 ± 3%.", "cautions": ["Some of these results are doubtful; see the notes after them."], "at_300_k_w_per_m_k": 0.172, "its_standard_error_over_the_cells": 0.004, "by_cell_at_300_k_w_per_m_k": {"1": 0.16, "2": 0.171, "3": 0.173, "4": 0.163, "5": 0.186, "6": 0.181}, "thermal_diffusivity_at_300_k_mm2_per_s": 0.122, "by_temperature_w_per_m_k": {"100 K": 0.157, "150 K": 0.166, "200 K": 0.169, "250 K": 0.171, "300 K": 0.172, "400 K": 0.173, "500 K": 0.174, "600 K": 0.174}, "notes_on_the_results": {"cautions": ["In cells 3 and 6, some interpolated modes away from Γ are imaginary, and are left out.", "Cell 6: Its response to a field was very uneven, or off by over 10% by the program's estimate, so it was run again without the field."]}}, "minimum_thermal_conductivity": {"method": "Cahill and Pohl's formula, for comparison, with the speeds of sound from Voigt's averages of VASP's r²SCAN+rVV10 elastic constants. For those a learned potential proposed how the ions follow a strain.", "known_error": "It reads high. For about 35 chalcogenides, the value at 300 K was a median 1.3 times the measured one, and 1.1 to 2.1 for eight in ten. Such cells' Young's moduli average about 14% under the measured ones, so the speeds are probably a little low.", "longitudinal_and_transverse_speeds_km_per_s": [2.76, 1.51], "at_300_k_w_per_m_k": 0.34, "at_high_temperature_w_per_m_k": 0.35}, "thermodynamics": {"method": "Our harmonic sums over the same r²SCAN+rVV10 modes of our DFT code, at constant volume.", "known_error": "They weren't checked against measurements. They leave out anharmonicity, expansion, the glass transition and the configurational entropy.", "heat_capacity_j_per_g_k": {"100 K": 0.206, "150 K": 0.242, "200 K": 0.258, "250 K": 0.267, "300 K": 0.272, "400 K": 0.277, "500 K": 0.279, "600 K": 0.281}, "vibrational_entropy_at_300_k_j_per_k_and_mole_of_atoms": 41.7, "zero_point_energy_mev_per_atom": 24.8}, "vibrations": {"method": "Our sums over the same harmonic r²SCAN+rVV10 modes and Allen–Feldman diffusivities of our DFT code, with the cells pooled. A participation ratio is 1 where all atoms share a mode's energy equally.", "known_error": "They weren't checked against measurements. In four cells of various glasses, VASP's wavenumbers agreed within about 5 cm⁻¹ (root mean square). So small a cell describes the lowest band poorly, and overstates a localised mode's participation ratio.", "columns": ["per cent of the modes", "their mean diffusivity in mm²/s", "per cent of the conductivity at 300 K", "their mean participation ratio at Γ"], "by_wavenumber_per_cm": {"0 to 20": [1.6, 0.631, 8.4, 0.3], "20 to 40": [7.3, 0.329, 20.5, 0.45], "40 to 60": [11.3, 0.24, 23.1, 0.48], "60 to 80": [12.6, 0.182, 19.6, 0.48], "80 to 100": [10.8, 0.13, 11.8, 0.44], "100 to 120": [6.8, 0.085, 4.8, 0.34], "120 to 140": [5.1, 0.053, 2.2, 0.23], "140 to 160": [7.0, 0.043, 2.5, 0.21], "160 to 180": [6.5, 0.037, 1.9, 0.19], "180 to 200": [7.5, 0.033, 2.0, 0.18], "200 to 220": [6.8, 0.025, 1.3, 0.14], "220 to 240": [5.0, 0.018, 0.7, 0.11], "240 to 260": [5.0, 0.014, 0.5, 0.1], "260 to 280": [4.6, 0.013, 0.5, 0.09], "280 to 300": [1.9, 0.005, 0.1, 0.05], "300 to 320": [0.2, 0.001, 0.0, 0.03]}}, "run_times": ["r²SCAN+rVV10 relaxation, perturbation theory and Allen–Feldman sums in our DFT code, 6 runs (100 atoms): 872 to 1,022 s each on 16 vCPUs (AMD EPYC).", "r²SCAN+rVV10 relaxation, perturbation theory with a field and Allen–Feldman sums in our DFT code (100 atoms): 960 s on 16 vCPUs (AMD EPYC)."]}